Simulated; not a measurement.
{"formula": "YSc2Zn", "space_group": "Immm", "property": "surface energy and work function", "of": {"face": "(0 0 1)", "terminations": ["Sc, with Sc at 0.81 Å beneath it as cut", "YZn, with Sc at 2.30 Å beneath it as cut"]}, "method": {"name": "r²SCAN on a slab", "program": "dft", "known_error": "In our r²SCAN tests, work functions were 0.2 eV too low on average and up to 0.7 (37 faces of 16 crystals), and five elements' mean surface energies within 21% of measurement; compounds' are untested."}, "notes": ["The surface stress is rough: in our test on one face of a metal, it went from 0.8 to 1.9 N/m with the mesh and the thickness.", "The cut breaks 22.7 Y–Sc (3.41 to 3.56 Å) and 11.3 Sc–Zn (2.88 Å) bonds per nm², for the two new faces together.", "The slab's two sides differ, so its energy and stress are their means, and any pair of numbers is in the order of the terminations.", "The slab is bare and stoichiometric. A learned potential (PET-OMat) chose its cut and starting positions, from which r²SCAN relaxed it, with its middle held. A reconstruction may have been missed, and no other thickness was tried."], "values": {"mean_surface_energy_J_per_m2": 1.23, "work_function_eV": [3.58, 3.43], "mean_tensile_surface_stress_averaged_over_directions_N_per_m": 0.5, "outer_atoms_move_out_from_slab_middle_A": [{"Sc": -0.07}, {"Y": -0.09, "Zn": -0.12}]}, "structure": {"cell": {"a": 3.485, "b": 5.057, "c": 10.795}, "sites": [["Y", "2a", 0, 0, 0], ["Sc", "4j", 0.5, 0, 0.2874], ["Zn", "2c", 0.5, 0.5, 0]], "relaxed_in": "r²SCAN", "starting_structure": "a calculated one from the Alexandria database", "slab": {"atoms": 12, "thickness_A": 16.2, "surface_cell": {"a": 3.48, "b": 5.06, "gamma": 90.0}}}, "ground_state": {"method": "r²SCAN", "program": "dft", "energy_above_hull_meV_per_atom": 48, "magnetic_order": "none"}, "run_times": {"this_property": ["The learned potential PET-OMat, first guess at the structure, which DFT may not use (4 atoms): 7 s on 4 vCPUs (AMD EPYC).", "The learned potential PET-OMat, screening and relaxations of candidate slabs, 4 runs (at most 112 atoms): from 18 s (1 face) to 94 s (13 faces) on 16 vCPUs, summing to 2.6 min.", "r²SCAN relaxation in a fixed cell, 4 runs (cell with vacuum): from 30 s (12 atoms, 88 k-points, 4 steps) to 77 s (24 atoms, 36 k-points, 5 steps) on 16 vCPUs (Intel Xeon), summing to 3.2 min.", "r²SCAN single point, 5 runs: from 22 s (8 atoms, 1,200 k-points) to 2.0 min (12 atoms, 144 k-points, cell with vacuum) on 16 vCPUs, summing to 3.8 min.", "r²SCAN single point, 3 runs (4 atoms): from 73 s (2,106 k-points) to 1.8 min (2,288 k-points) on 4 vCPUs (Intel Xeon), summing to 4.2 min.", "Together these used 2.8 vCPU-hours.", "These runs were for 4 cuts of its faces together."]}}